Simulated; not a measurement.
{"formula": "Dy", "space_group": "P6_3/mmc", "property": "a first look at the mean thermal expansion and, from orthorhombic up, each axis's", "method": {"name": "quasi-harmonic phonons in a learned potential, starting from the crystal as relaxed in r²SCAN", "program": "the learned potential PET-OMat", "settings": {"potential": "PET-OMat"}, "run_in": "PET-OMat", "by_quantity": ["bulk modulus: PET-OMat, Reuss's bound at 300 K, on a structure that the potential relaxed and DFT didn't", "Grüneisen parameter: PET-OMat, quasi-harmonic to first order, on a structure that the potential relaxed and DFT didn't, at 300 K", "heat capacity: PET-OMat, quasi-harmonic to first order, at constant pressure, on a structure that the potential relaxed and DFT didn't, at 300 K", "linear thermal expansion: PET-OMat, quasi-harmonic to first order, on a structure that the potential relaxed and DFT didn't, at 300 K; a mean over directions"], "in_general": "The potential, not DFT, relaxes the crystal, whose phonons are calculated with it pulled and pushed. Grüneisen's relation gives the expansion, at the volume of 0 K. A potential's phonons can change erratically with strain. Which axis expands most is often wrong. The potential gives the forces and stresses. Our own scripts relax the crystal and take its compliance and force constants by finite differences, phonopy interpolates those, and the scripts sum over the modes.", "caveats": ["This first-order formula was chosen here over the full quasi-harmonic one because it matched measured expansions better, and this crystal may have been among those compared.", "Our PAW files hold the 4f electrons of Dy in the core, as those of a trivalent ion, so its 4f moments and levels are left out unless a method treats that shell by name."]}, "values": {"mean_linear_thermal_expansion_at_300_K_by_a_learned_potential_in_10⁻⁶/K": 5.3, "mean_linear_thermal_expansion_from_300_to_1000_K_by_a_learned_potential_in_10⁻⁶/K": null, "mean_Grüneisen_parameter_at_300_K_by_a_learned_potential": 0.45, "thermal_pressure_coefficient_at_300_K_by_a_learned_potential_in_MPa/K": 0.57, "Reuss_bulk_modulus_at_300_K_by_a_learned_potential_in_GPa": "35.1 (and 35.7 at 0 K without vibrations)", "heat_capacity_at_constant_pressure_at_300_K_by_a_learned_potential_in_J/(K·mol_of_atoms)": 24.7, "thermal_expansion_along_a_at_300_K_by_a_learned_potential_in_10⁻⁶/K": -8.1, "thermal_expansion_along_b_at_300_K_by_a_learned_potential_in_10⁻⁶/K": -8.1, "thermal_expansion_along_c_at_300_K_by_a_learned_potential_in_10⁻⁶/K": 32.3}, "structure": {"cell": {"a": 3.633, "c": 5.588}, "sites": [["Dy", "2c", "1/3", "2/3", 0.25]], "relaxed_in": "r²SCAN", "starting_structure": "a measured one from the Crystallography Open Database"}, "notes_on_the_results": {"notes": ["Thermal expansion, quasi-harmonic to first order, in the learned potential PET-OMat, which learned PBE. The potential itself relaxed the crystal, to 32.04 Å³ per atom, and every value here is for that structure, which DFT didn't relax. The phonons are on a dense mesh, with the crystal pulled and pushed a little. The axes are those of its cell in P6_3/mmc, with a = 3.62 and c = 5.63 Å. The values along them are very unsure: the length of our pulls alone can part two equivalent directions by 10 × 10⁻⁶/K, as it did when hcp Zr was treated as orthorhombic. It leaves out electrons, spins, defects, melting and other changes of phase, and any anharmonicity beyond the modes' shift with strain.", "At 300 K the mean linear coefficient is 5.3 × 10⁻⁶/K: −8.1 across c and 32.3 along c. The mean coefficient is 4.8 at 100 K, 5.2 at 200 K, 5.4 at 400 K and 5.4 at 500 K. By 700 K its length along an axis has changed by over 1.7%, beyond which this first-order theory isn't trusted. At face value, and if the crystal stays solid, it gives an average of 5.4 from 300 to 1000 K, which isn't counted as a result. The modes and the stiffness are kept as at 0 K, so a real crystal's coefficient usually rises further when hot.", "At 300 K the coefficient is the mean Grüneisen parameter, 0.45, times the heat capacity, 1.28 J/(K cm³), over three times the bulk modulus, 35.5 GPa by Reuss's bound, all at the volume that zero-point motion gives at 0 K. The first two multiply to the thermal pressure coefficient, by which the pressure rises at fixed volume: 0.57 MPa/K.", "The lowest third of the modes, at 50 cm⁻¹ on average, have a Grüneisen parameter of 0.08, and add 0.3 × 10⁻⁶/K to the mean coefficient. For the middle third (75 cm⁻¹) those are 0.41 and 1.6, and for the highest (95 cm⁻¹) 0.86 and 3.4.", "If the cell were held, the thermal pressure would grow by 0.23 across c and 1.70 along c, in MPa/K. The compliances that turn that into strain, at the volume of 0 K, are S₁₁ + S₁₂ = 18.0, S₁₃ = −7.23 and S₃₃ = 21.0 per TPa.", "Zero-point motion changes the static crystal's volume by +0.10%, and warming to 300 K by a further +0.39%. That takes the bulk modulus from the static crystal's 35.7 GPa to 35.1. The heat capacity at 300 K is 24.7 J/(K·mol of atoms) at constant volume, and 24.7 at constant pressure."], "on_the_method": {"caveats": ["The phonons are on a dense mesh, with the crystal pulled and pushed a little. The axes are those of its cell in P6_3/mmc, with a = 3.62 and c = 5.63 Å. The values along them are very unsure: the length of our pulls alone can part two equivalent directions by 10 × 10⁻⁶/K, as it did when hcp Zr was treated as orthorhombic. It leaves out electrons, spins, defects, melting and other changes of phase, and any anharmonicity beyond the modes' shift with strain."]}}, "run_times": {"this_calculation": ["The learned potential PET-OMat, relaxation (2 atoms): 10 s on 4 vCPUs (AMD EPYC).", "The learned potential PET-OMat, relaxation, and quasi-harmonic phonons in supercells (2-atom unit cell): 26 s on 4 vCPUs (AMD EPYC).", "Together these used 2.4 vCPU-minutes."]}}